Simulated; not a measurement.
{"formula": "Cu2BS3", "space_group": "Cmc2_1", "property": "orbital make-up of the electronic states", "method": {"name": "r²SCAN, with Löwdin's projections of the states", "program": "our DFT code", "known_error": "In our tests on 61 crystals, our DFT code and VASP agreed within 0.05 eV on a centre and 1 point on a share nine times in ten, but another choice of orbitals often changes a share by 10 to 60% of itself, and typically moves a centre by 0.1 eV, or by 0.3 for an early metal's d and 0.7 for a metal's p."}, "notes": ["Our DFT code projects the states on free atoms' orbitals, made orthogonal by Löwdin's method, and our own script averages over energy, so counts and shares are approximate.", "A shell's centre is the mean energy of the middle 80% of its filled states, over all its element's atoms, and its marks are the means around their 10% and 90% points. Its count includes its share of the bonds, so a formally empty shell has one too.", "Energies are from the Fermi level, and states are counted down to −12 eV, or −17 for B 2p and S 3p. A shell may have gaps between its marks, so its centre is a mean and needn't be a level. Weight in a distant band can pull a mark far out, and the centre too.", "Densities of states are of both spins, and are converged to about 5%, except beside narrow peaks and in dips. Those at the Fermi level are averaged over about 0.1 eV, so beside a steep edge they take in its tail.", "The rest of the states lies in shells that aren't named, such as most elements' outer s, or in no orbital, as between the atoms. Most metals' empty p shells aren't projected on, so their neighbours' counts and shares take in part of that weight."], "caution": "The crystal's structure or ground state is in some doubt; see the notes after the results.", "structure": {"cell": {"a": 10.412, "b": 6.106, "c": 5.745}, "sites": [["Cu", "8b", 0.1591, 0.1588, 0], ["B", "4a", 0, 0.3486, 0.4774], ["S", "4a", 0, 0.3637, 0.8327], ["S", "8b", 0.1506, 0.1936, 0.3853]], "relaxed_in": "r²SCAN", "starting_structure": "a calculated one from the Alexandria database"}, "values": {"filled_shells": {"Cu 3d": {"electrons_per_atom": 9.6, "centre_eV": -2.29, "lower_mark_eV": -4.1, "upper_mark_eV": -0.8}, "B 2p": {"electrons_per_atom": 2.3, "centre_eV": null, "lower_mark_eV": null, "upper_mark_eV": -2.5}, "S 3p": {"electrons_per_atom": 4.6, "centre_eV": -4.08, "lower_mark_eV": -7.1, "upper_mark_eV": -0.6}}, "states_at_the_fermi_level_per_eV_per_atom": 0.66, "mean_states_per_eV_per_atom_in_ranges_from_the_fermi_level": {"−1.5 to 0 eV": 0.88, "−0.3 to 0 eV": 0.74, "0 to 0.3 eV": 0.46, "0 to 1.5 eV": 0.11}, "shares_at_the_fermi_level_percent": {"S 3p": 54, "Cu 3d": 41, "B 2p": 1, "the rest": 4}, "states_at_the_fermi_level_per_eV_per_atom_of_its_element": {"Cu 3d": 0.82, "B 2p": 0.05, "S 3p": 0.71}}, "ground_state": {"method": "r²SCAN", "program": "our DFT code", "energy_above_hull_meV_per_atom": 18, "magnetic_order": "none"}, "notes_on_the_results": {"notes": ["Part of B 2p lies far down, among the s bands, which pull its lower mark down to −14.0 eV, and can pull its centre too, which comes out at −7.45 eV, so neither is given as a value.", "Within 1.5 eV of the Fermi level the density of states, per eV and atom and averaged over about 0.1 eV, is highest (1.27) at −1.40 eV. It stays above half of that from −2.58 to +0.03 eV, which reaches beyond those 1.5 eV. Within 1.5 eV of the Fermi level it is lowest (0.000) at the upper end of that range.", "The remaining notes are on the crystal's structure and ground state.", "Another structure of this formula, one built by analogy with a form of Cu₂GaS₃, in space group Cc, lies 16 meV per atom below the crystal."]}, "run_times": {"this_property": ["Our DFT code, r²SCAN single point with density of states (12 atoms, 294 k-points, 2,028-point k-mesh for the density of states): 50 s on 16 vCPUs (AMD EPYC)."]}}